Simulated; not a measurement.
{"formula": "LaAs3S6", "space_group": "P2_1/m", "property": "band gap", "method": {"name": "HSE06, without phonons or spin–orbit coupling, but for the values that name the coupling", "program": "dft", "known_error": "In our tests on 150 semiconductors to which it gave 1 to 4 eV, HSE06 missed the measured gap by 0.3 eV on average, and was up to about 1 eV too narrow in ionic ones."}, "notes": ["HSE06's band edges were sought on its k-mesh, at points where the ground state's bands lie at or near their edges, and where its own levels pointed to a narrower gap. So a place that symmetry doesn't fix is usually taken from those bands, and is only rough.", "Coordinates of k are in the reciprocal axes of the conventional cell."], "structure": {"cell": {"a": 11.484, "b": 3.702, "c": 11.493, "beta": 107.48}, "sites": [["La", "2e", 0.1899, 0.25, 0.037], ["As", "2e", 0.3384, 0.25, 0.4563], ["As", "2e", 0.6128, 0.25, 0.1423], ["As", "2e", 0.9381, 0.25, 0.6994], ["S", "2e", 0.1354, 0.25, 0.4564], ["S", "2e", 0.2494, 0.25, 0.7958], ["S", "2e", 0.597, 0.25, 0.4084], ["S", "2e", 0.6069, 0.25, 0.9422], ["S", "2e", 0.764, 0.25, 0.751], ["S", "2e", 0.9744, 0.25, 0.1248]], "relaxed_in": "r²SCAN+rVV10", "starting_structure": "a calculated one from the Open Quantum Materials Database"}, "values": {"band_gap_eV": 1.39, "gap_type": "indirect", "valence_top_at": "near k = (0.24, 0, 0.4)", "conduction_bottom_at": "zone-boundary point k = (0.5, 0, 0)", "least_direct_gap_eV": 1.42, "least_direct_gap_at": "zone-boundary point k = (0, 0, 0.5)", "band_gap_with_spin_orbit_eV": 1.39}, "ground_state": {"method": "r²SCAN+rVV10", "program": "dft", "energy_above_hull_meV_per_atom": 79, "band_gap_eV": 0.91, "magnetic_order": "none"}, "notes_on_the_results": {"notes": ["At their nearest, the two edges' k-points lie 0.23 Å⁻¹ apart.", "Spin–orbit coupling doesn't change the gap in r²SCAN on this structure, and so is taken not to change HSE06's."]}, "run_times": {"this_property": ["HSE06 single point with band energies (20 atoms, 36 k-points, bands at 5 k-points): 27 s on 32 vCPUs (AMD EPYC).", "r²SCAN single point (20 atoms, 24 k-points): 17 s on 4 vCPUs (AMD EPYC).", "r²SCAN single point (20 atoms, 90 k-points): 9 s on 16 vCPUs (AMD EPYC).", "r²SCAN single point with band energies, 3 runs (20 atoms, 56 k-points): from 10 s (bands at 22 k-points) to 28 s (bands at 110 k-points) on 16 vCPUs (AMD EPYC), summing to 54 s.", "r²SCAN+SOC single point with band energies (20 atoms, 36 k-points, with a search for the band edges over many further k-points): 33 s on 16 vCPUs (AMD EPYC).", "Together these used 41 vCPU-minutes.", "Of these, the runs added for a study of the band edges with spin–orbit coupling (methods run: r²SCAN, r²SCAN+SOC) used 27 vCPU-minutes.", "A calculation may also rest on runs that weren't added for it."]}}